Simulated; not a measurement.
{"formula": "Ba2FeInO5", "space_group": "Cmc2_1", "property": "refractive index and optical absorption", "method": {"name": "r²SCAN+U by independent particles, moved to HSE06's gap, without excitons, local fields, phonons or spin–orbit coupling", "program": "dft", "known_error": "We have no test on magnets, and in our tests on 54 other crystals with direct gaps over 1.2 eV, it missed the refractive index measured below the gap by 3% on average."}, "notes": ["In a magnet one shift for all transitions is crude, and those within an ion's own shell, which colour many such crystals, are missing.", "Spin–orbit coupling, which is left out, may change the gap and this spectrum.", "The onsets share the error of HSE06's gap. In our tests on 44 magnetic insulators of 3d metals, HSE06 missed the measured gap, mostly an edge of absorption, by 0.7 eV on average, and was usually too wide.", "The remaining notes are on the crystal's structure and ground state.", "In our tests on oxides, the gap in r²SCAN with a U missed measured ones by 0.5 eV on average, and was about as often too wide as too narrow.", "r²SCAN+U can choose the wrong magnetic order, or give one to a crystal that really has none."], "values": {"refractive_index_at_long_wavelengths": 1.99, "electronic_permittivity": 3.95, "refractive_index_at_589_nm": 2.04, "refractive_index_at_589_nm_by_polarisation": {"along a": 2.07, "along b": 2.03, "along c": 2.02}, "birefringence_at_long_wavelengths": 0.053, "birefringence_at_589_nm": 0.057, "abbe_number": 25, "onset_of_direct_absorption_at_1_per_μm_eV": 4.05, "onset_above_band_gap_eV": 0.17, "onset_of_direct_absorption_at_10_per_μm_eV": 4.27, "direct_absorption_at_589_nm_per_μm": 0, "efficiency_of_an_ideal_solar_cell_0.5_μm_thick_by_direct_absorption_percent": 0.0}, "structure": {"cell": {"a": 3.465, "b": 15.149, "c": 10.933}, "sites": [["Ba", "4a", 0, 0.1122, 0], ["Ba", "4a", 0, 0.1321, 0.3658], ["Fe", "4a", 0, 0.4435, 0.2332], ["In", "4a", 0, 0.212, 0.6562], ["O", "4a", 0, 0.0532, 0.6568], ["O", "4a", 0, 0.2914, 0.0313], ["O", "4a", 0, 0.3209, 0.2872], ["O", "4a", 0, 0.349, 0.678], ["O", "4a", 0, 0.4981, 0.3827]], "relaxed_in": "r²SCAN+U (U = 2.5 eV on Fe)", "starting_structure": "a calculated one from the Alexandria database"}, "ground_state": {"method": "r²SCAN+U", "program": "dft", "energy_above_hull_meV_per_atom": 89, "magnetic_order": "antiferromagnetic"}, "notes_on_the_results": {"notes": ["Every transition is moved up by 0.96 eV, which makes the least direct gap 3.90 eV, as in HSE06. That is also its band gap, to within 0.02 eV.", "The transition across r²SCAN+U's least direct gap is weak: its Kane energy 2|p|²/m is 0.07 eV, as a mean over polarisations (0.00 along a, 0.21 along b and 0.00 along c). The first transition at that point whose mean Kane energy is 1 eV or more lies 0.20 eV higher.", "Some polarisation reaches 1 per μm at 4.01 eV, and at 4.10 eV all of them do, a spread of 0.09 eV. By axis, it is first reached at 4.06 eV along a, 4.10 eV along b and 4.01 eV along c.", "Up to 11 eV, the mean ε₂, smoothed by 0.1 eV, has peaks of 2.2 at 4.8 eV, 3.6 at 6.8 eV and 3.9 at 8.5 eV.", "The remaining notes are on the crystal's structure and ground state.", "The crystal lies 89 meV per atom above another structure of this formula, one built by analogy with a form of Ba₂InGaO₅, in space group Ima2."]}, "run_times": {"this_property": ["HSE06 single point with band energies (36 atoms, 12 k-points, bands at 7 k-points, spin-polarised): 2.2 min on 16 vCPUs (AMD EPYC).", "r²SCAN+U single point with independent-particle optics (36 atoms, 72 k-points, 36-point k-mesh for the optics, 336 bands, k·p interpolation between the k-points, spin-polarised): 4.5 min on 16 vCPUs (AMD EPYC).", "r²SCAN+U single point with independent-particle optics (36 atoms, 72 k-points, 1 k-point for the optics, 119 empty bands, spin-polarised): 2.1 min on 16 vCPUs (AMD EPYC).", "Together these used 2.3 vCPU-hours."]}}